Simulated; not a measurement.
{"film": "amorphous In–Ga–Zn oxide (In:Ga:Zn = 2:1:3)", "defect": "one H in an oxygen vacancy", "series": "Single H atoms in oxygen vacancies in amorphous In–Ga–Zn oxide (In:Ga:Zn = 2:1:3), from site to site", "method": "Plane-wave PAW DFT in our DFT code, at the one k-point (¼, ¼, ¼) and at the film's own fixed lattice. r²SCAN found the structures, with the middle of a smooth cutoff at 330 eV in the searches and then at 540 eV. HSE06, DD-PBE0 and HISS are single points at those structures, at 510 eV. DD-PBE0 has 1/ε∞ = 0.26 of exact exchange, by the film's calculated ε∞, and HISS is a double range-separated hybrid. An even number of electrons was relaxed without spin, and then tested for a lower magnetic state in r²SCAN, but in the hybrids only at saddles with a narrow gap. \"HSE06, relaxed\" is no single point, but has each structure converged again in HSE06. At each charge DFT relaxed starting structures about the site, and for a full shell that stayed there a learned potential proposed more. The lowest form at the site was taken, which needn't be the lowest in the cell. Where hops were searched, it then settled, step by step, into any lower minimum that it reaches with its electrons kept, either over less than 0.2 eV or, if that minimum is no hop away, by a way no higher than its lowest hop. Values are for the settled form unless they say otherwise. Only forms with the H on metal were searched, and a hydroxyl beside trapped electrons may lie lower. Further electrons count as the defect's if a metal within 4.2 Å of the H has a good share of them, so their trap may be a new bond beside it. Some starts at −1 moved metals or an O by 1 to 3 Å to make room for one, and how fast such a form arises is unknown. The learned potential followed up only the first round of those starts, and only where that gave a new or lower form. A formation energy has the Fermi level at the conduction edge, counts O from ½O₂ and H from ½H₂ at rest, and has Kumagai and Oba's correction for a charge's images. A level (q/q′) is the Fermi level at which those charges tie. Levels are counted from the same method's conduction edge in the perfect cell, with its atoms at rest, so a negative one is in the gap and a positive one in the band. That edge is at Γ, from a 2×2×2 mesh. Electrons that spread over more than a quarter of the atoms are the band's, and give no value. Atoms' shares and charges, lengths and harmonic wavenumbers are r²SCAN's. A free energy adds the ideal gas and three modes for each atom that comes or goes, and no other change in the film's vibrations or edges. To see whether the glass itself had relaxed, each full shell's form was undone, with any missing O put back in the best of up to 25 holes. A form one hop away wasn't, and may include such a gain. It's the end of one of the lowest few hops, and others may end lower. In, Ga and Zn count as bonded to O within 2.65, 2.35 and 2.5 Å, and to H within 2.45, 2.2 and 2.25. A bond to O is broken or made if it passes that by 0.15 Å on both sides. Coordinates are in Å from the O, the vacant site, the H or the middle of two H.", "film's_making": "The film is modelled by 7 cubic, periodic and stoichiometric cells of 162 atoms, with no surface and no hydrogen of their own. A learned potential cooled each from a melt, at 10 K/ps from 1,900 to 700 K, at no pressure. 3 more of this film's cells were dropped for beginning to crystallise. r²SCAN relaxed the cells to zero pressure, though a cube keeps a shear stress of about 1 GPa, and aged them: it put a vacancy (neutral, and +2) or a proton at each O, or a hydride beside each metal atom, relaxed, undid that and relaxed again, and kept any form that was over 0.04 eV lower with no O–O or metal–metal bond. A wider search can still find lower ones. A sputtered or ALD film isn't made so, and its structure may differ.", "known_errors": "At 34 sites r²SCAN's search was repeated with twice the effort and another seed. Of their 60 forms, 49 kept their energy within 0.05 eV. Seven came out lower, by up to 0.4 eV (about 30% of r²SCAN's gap), and four higher, by up to 0.75. Forms in five compositions were relaxed again in cells eight times as large, in r²SCAN at the lower cutoff and with no new search. Some bare vacancies then gave their electrons to the band, and fell by 0.4 to 1.5 eV (30% of r²SCAN's gap or more), so the small cell can hold forms that a film wouldn't. They were all three neutral ones whose filled level lay within 0.3 eV of the conduction edge, three of 13 from there to 0.7, and seven of nine at +1 within 0.6, but none of 13 deeper forms. With electrons kept at the defect, 39 levels moved by 0.05 eV (root mean square; 4% of that gap), and 81 formation energies by 0.06, but 20 others, in which more than five atoms move over 0.5 Å, by 0.18 (15%). At the same structures, 16 r²SCAN levels differed in VASP by 0.04 eV, and 40 formation energies by 0.07 (root mean squares; 3 and 5% of the gap). From each method's conduction edge, 29 levels lay on average 0.57 eV higher in r²SCAN than in the RPA with G₀W₀'s edge, and 0.40 higher in HSE06 (19 and 14% of G₀W₀'s gap). DD-PBE0's and HISS's differed from the RPA's by 2 and 5% of it (root mean squares), though their gaps are 17% wider. Those tests were made before starts that rearrange the film were added at −1. With about twice the starts, that form's energy then stayed within 0.05 eV at 11 of 16 sites, fell at two, by up to 0.7 eV (about half of r²SCAN's gap), and rose at three, by up to 0.5. In cells eight times as large, 20 forms with two electrons trapped beside one H were relaxed again too. Five of the nine whose filled level lay over r²SCAN's conduction edge or within 0.3 eV of it gave them to the band, but none of 11 deeper ones. With their electrons kept, their levels moved by 0.05 eV (root mean square; 3% of r²SCAN's gap). ", "lab_check": "We found no measured thermodynamic level or formation energy of this defect in an amorphous film, so those and their trends with composition are unchecked. In crystalline ZnO, r²SCAN makes H on an O site a shallow donor, as is observed. Five of hydrogen's harmonic wavenumbers in crystalline ZnO and In₂O₃ were 5.3% from measured ones in r²SCAN (root mean square, with the stretches' anharmonicity taken out), which just misses our bar of 5%. This defect's two were 8% low and 5% high. HSE06's gap of amorphous InGaZnO₄ is 21% under measured ones, and DD-PBE0's and HISS's are 8 to 9% over.", "cell": {"atoms": "In24 Ga12 Zn36 O90", "side_Å": 12.56, "film's_density_g/cm³": 6.06}, "site": "cell 6, site 119 (In3Zn), an O that was chosen at random, apart from its cell's others", "that_O_in_the_perfect_film": {"its_metals_(and_how_many_O_each_has)": "In at 2.05 Å (5 O), Zn at 2.16 Å (5 O), In at 2.28 Å (6 O), In at 2.29 Å (6 O)", "Bader_charge_e": -1.27, "electron's_potential_energy_over_the_mean_at_O_eV": 0.33, "atoms_within_3.5_Å_xyz": "O 0.00 0.00 0.00; In 0.25 -1.55 -1.32; Zn 1.70 0.86 1.03; In -1.00 -0.62 1.95; In -0.14 1.75 -1.47; O 0.24 1.15 2.28; O 0.94 0.16 -2.53; Zn -2.64 0.14 -0.54; O -2.00 -1.65 -1.09; O 0.30 -2.35 1.74; O 1.57 2.47 -0.31; O -2.57 0.70 1.35; O -2.02 1.19 -2.18; O 3.14 -0.56 0.78; Zn -1.49 2.29 1.96; O -1.28 3.19 0.20; O 2.02 -2.73 -0.65"}, "cell's_gap_eV": {"r²SCAN": 1.0, "HSE06": 2.11, "DD-PBE0": 2.89, "HISS": 3.0, "HSE06, relaxed": 2.18}, "calculated_static_permittivity_in_the_correction": 14.4, "charges": [{"charge": "+1", "starting_structures": "26", "hydrogen_is": "H on metal", "hydrogen": [{"nearest_O_Å": 2.43, "its_metals": "In at 1.79 Å (4 O), In at 2.31 Å (5 O)", "Bader_charge_e": -0.43}], "from_the_chosen_site_Å": 0.37, "film's_change": {"furthest_move": "Zn by 0.40 Å", "bonds_broken": "1 Zn–O"}, "atoms_within_3.5_Å_xyz": "H 0.00 0.00 0.00; In 0.18 -1.20 -1.31; In -1.15 -0.36 1.98; Zn 1.80 1.28 0.99; O 0.18 1.34 2.02; O 0.23 -1.99 1.71; O 0.84 0.57 -2.47; O -2.08 -1.28 -1.15; In -0.23 2.30 -1.71; Zn -2.78 0.49 -0.66; O -2.59 0.99 1.22; O 3.07 -0.19 0.71; O 1.99 -2.37 -0.70; O 1.47 2.79 -0.40; O -2.09 1.56 -2.22; In 2.31 -2.06 1.52", "H's_wavenumbers_cm⁻¹": [1570, 702, 555], "formation_energy_eV": {"r²SCAN": 2.55, "HSE06": 2.48, "DD-PBE0": 2.83, "HISS": 3.0, "HSE06, relaxed": 2.51}, "of_which_the_images'_correction_in_r²SCAN_eV": 0.1, "to_add_for_a_free_energy_eV": {"for its O, against 0.2 bar of O₂": {"100 °C": -0.38}, "for its H, against 0.05 bar of H₂": {"100 °C": 0.29, "250 °C": 0.41}, "note": "Those two gases can't be in equilibrium together. In H₂, water sets a far lower potential for O, which wasn't calculated."}}, {"charge": "0", "starting_structures": "9, of which 8 gave electrons to the conduction band", "hydrogen_is": "H on metal", "hydrogen": [{"nearest_O_Å": 2.605, "its_metals": "In at 1.86 Å (4 O), In at 1.93 Å (4 O)", "Bader_charge_e": -0.47}], "trapped_electrons": {"of_the_highest_filled_level": "In with 5 O has 28% (and gains 0.45 e)"}, "from_the_chosen_site_Å": 1.14, "film's_change": {"furthest_move": "O by 3.70 Å", "move_over_0.5_Å": "7 O, 2 Ga, 3 Zn and 2 In", "bonds_broken": "4 In–O, 2 Ga–O and 4 Zn–O", "bonds_made": "3 In–O, 2 Ga–O and 2 Zn–O"}, "trapped_electrons'_Kohn–Sham_level_eV": {"r²SCAN": 0.1, "HSE06": -0.36, "DD-PBE0": -1.07, "HISS": -0.85, "HSE06, relaxed": -0.5}, "formation_energy_eV": {"r²SCAN": 6.05, "HSE06": 5.93, "DD-PBE0": 5.96, "HISS": 6.28, "HSE06, relaxed": 5.92}}, {"charge": "−1", "starting_structures": "126, of which 89 gave electrons to the conduction band, 4 trapped their charge elsewhere in the film and 1 went to another place or bonding", "hydrogen_is": "H on metal", "hydrogen": [{"nearest_O_Å": 2.481, "its_metals": "In at 1.76 Å (4 O), In at 2.12 Å (5 O)", "Bader_charge_e": -0.43}], "trapped_electrons": {"of_the_highest_filled_level": "In with 3 O has 24% (and gains 0.75 e)"}, "from_the_chosen_site_Å": 0.61, "film's_change": {"furthest_move": "O by 0.99 Å", "move_over_0.5_Å": "2 O, 1 Zn and 1 In", "bonds_broken": "1 In–O and 1 Zn–O", "bonds_made": "2 In–O"}, "atoms_within_3.5_Å_xyz": "H 0.00 0.00 0.00; In 0.23 -1.05 -1.39; In -1.04 -0.14 1.84; O 0.33 1.53 1.93; O 0.34 -1.77 1.72; O -2.05 -1.01 -1.30; Zn 2.02 1.53 1.02; O 0.86 0.62 -2.58; Zn -2.68 0.80 -0.80; O -2.46 1.23 1.09; O 2.10 -2.19 -0.77; In -0.11 2.58 -1.88; O 3.19 0.02 0.64; In 2.39 -1.82 1.44; Zn -2.45 -2.40 0.08", "H's_wavenumbers_cm⁻¹": [1686, 743, 587], "trapped_electrons'_Kohn–Sham_level_eV": {"r²SCAN": 0.5, "HSE06": 0.21, "DD-PBE0": -0.43, "HISS": -0.01, "HSE06, relaxed": -0.14}, "formation_energy_eV": {"r²SCAN": 4.72, "HSE06": 4.35, "DD-PBE0": 4.06, "HISS": 4.32, "HSE06, relaxed": 4.26}, "of_which_the_images'_correction_in_r²SCAN_eV": 0.06, "to_add_for_a_free_energy_eV": {"for its O, against 0.2 bar of O₂": {"100 °C": -0.38}, "for its H, against 0.05 bar of H₂": {"100 °C": 0.3}, "note": "Those two gases can't be in equilibrium together. In H₂, water sets a far lower potential for O, which wasn't calculated."}}], "level_(+1/−1)_from_the_conduction_edge_eV": {"r²SCAN": 1.09, "HSE06": 0.93, "DD-PBE0": 0.62, "HISS": 0.66, "HSE06, relaxed": 0.87}, "stable_charge_at_the_conduction_edge,_before_any_hop": {"r²SCAN": "+1", "HSE06": "+1", "DD-PBE0": "+1", "HISS": "+1", "HSE06, relaxed": "+1"}, "those_methods_agree_on_it": true, "formation_energy_of_this_site's_vacancy_with_no_H,_before_any_settling_elsewhere,_by_charge_eV": {"+2": {"r²SCAN": 2.19, "HSE06": 2.34, "DD-PBE0": 3.05, "HISS": 3.43, "HSE06, relaxed": 2.36}, "0": {"r²SCAN": 3.15, "HSE06": 2.96, "DD-PBE0": 3.04, "HISS": 3.5, "HSE06, relaxed": 2.92}}, "energy_of_filling_it_from_H₂,_for_each_H,_with_electrons_at_the_conduction_edge_eV": {"from charge 0 to +1": {"r²SCAN": -0.61, "HSE06": -0.48, "DD-PBE0": -0.21, "HISS": -0.5, "HSE06, relaxed": -0.41}, "from charge +2 to +1": {"r²SCAN": 0.35, "HSE06": 0.14, "DD-PBE0": -0.23, "HISS": -0.43, "HSE06, relaxed": 0.15}}, "notes": ["At charge 0, in r²SCAN, HSE06 and relaxed HSE06, the highest filled level lies over the conduction edge or within 0.6 eV of it, so in a larger cell the band may take its electrons.", "At charge 0, the form given is a separate and much higher structure, and not the lowest charge's form with one electron fewer, so no level is taken from it.", "At charge −1, in r²SCAN, HSE06, HISS and relaxed HSE06, the highest filled level lies over the conduction edge or within 0.3 eV of it, so in a larger cell the band may take its electrons."], "note_on_the_runs": "A run of rough relaxations has up to four, with the time of all and the steps of the longest.", "run_times": ["rough r²SCAN relaxations of a search, in our DFT code, 15 runs (162 atoms): 29 to 291 s each on 8 vCPUs (AMD EPYC).", "relaxations with a learned potential, and not DFT, 2 runs (162 atoms): 5 s each on one shared H100.", "rough r²SCAN relaxations of a search, in our DFT code, 61 runs (162 atoms): 86 to 1,569 s each on 4 vCPUs (AMD EPYC, AMD EPYC 9755, Intel Xeon).", "r²SCAN relaxation and single point, in our DFT code, 7 runs (162 atoms): 136 to 775 s each on 8 vCPUs (AMD EPYC, AMD EPYC 9755).", "single points in HSE06, DD-PBE0, HISS, with the search for lower states, in our DFT code, 3 runs (162 atoms): 51 to 103 s each on one H100.", "HSE06 relaxation and single point, in our DFT code, 3 runs (162 atoms): 25 to 60 s each on one H100.", "single points in HSE06, DD-PBE0, HISS, with the search for lower states, in our DFT code, 2 runs (162 atoms): 35 to 43 s each on one H200.", "HSE06 relaxation and single point, in our DFT code, 2 runs (162 atoms): 18 to 19 s each on one H200.", "r²SCAN force constants by finite differences, in our DFT code, 3 runs (162 atoms): 139 to 222 s each on 8 vCPUs (AMD EPYC, AMD EPYC 9755).", "the molecule O₂ in each method, in our DFT code (2 atoms): 46 s on one H200.", "the molecule H₂ in each method, in our DFT code (2 atoms): 46 s on one H200.", "single points in r²SCAN, HSE06, DD-PBE0, HISS, with the search for lower states, in our DFT code (162 atoms): 98 s on one H200.", "single points in HSE06, with the search for lower states, in our DFT code (162 atoms): 36 s on one H200."]}